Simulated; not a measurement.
{"formula": "Cs8As2Se", "space_group": "Immm", "property": "spin–orbit splittings at the band edges", "method": {"name": "r²SCAN with spin–orbit coupling", "program": "dft", "known_error": "In our tests on 11 semiconductors with no atom heavier than tellurium, r²SCAN's split-off energies were typically 5% under the measured ones (in Carrier and Wei, arXiv:cond-mat/0403409), while its gaps are usually too narrow, and its spin splittings have had only one test against measurement (Sakano et al., arXiv:1205.3005)."}, "notes": ["The bands, and so the gap, were made self-consistent with spin–orbit coupling, with no atom moved.", "The crystal has an inversion, which with time reversal keeps every level twofold, so no band's spins are split.", "Coordinates of k are in the reciprocal axes of the conventional cell."], "caution": "The crystal's structure or ground state is in some doubt; see the notes after the results.", "values": {"r²SCAN_gap_without_the_coupling_eV": 0.74, "r²SCAN_gap_with_the_coupling_eV": 0.74, "valence_top_at": "near k = (0.42, 0, 0.92)", "conduction_bottom_at": "Γ", "valence_spin_splitting_meV": 0, "valence_spin_splitting_coefficient_α_eV_Å": 0, "conduction_spin_splitting_meV": 0, "conduction_spin_splitting_coefficient_α_eV_Å": 0}, "structure": {"cell": {"a": 6.02, "b": 8.684, "c": 18.138}, "sites": [["Cs", "4g", 0, 0.2723, 0], ["Cs", "4i", 0, 0, 0.1795], ["Cs", "8l", 0, 0.2329, 0.3506], ["As", "4j", 0.5, 0, 0.3181], ["Se", "2b", 0, 0.5, 0.5]], "relaxed_in": "r²SCAN+rVV10", "starting_structure": "a calculated one from the Alexandria database"}, "ground_state": {"method": "r²SCAN+rVV10", "program": "dft", "energy_above_hull_meV_per_atom": 3, "magnetic_order": "none"}, "notes_on_the_results": {"notes": ["Without the coupling, neither edge is a threefold level that lies clear of the other bands, so no split-off energy is given.", "The remaining notes are on the crystal's structure and ground state.", "At its size, the gap in r²SCAN+rVV10 is typically 20 to 40% too narrow, by our tests, and can be under half the real one."]}, "run_times": {"this_property": ["r²SCAN single point, 2 runs (11 atoms): 14 s (24 k-points) and 26 s (72 k-points) on 4 vCPUs (Intel Xeon).", "r²SCAN single point with band energies (11 atoms, 48 k-points, bands at 78 k-points): 15 s on 16 vCPUs (Intel Xeon).", "r²SCAN single point with band energies, 2 runs (11 atoms, 48 k-points): 26 s (bands at 10 k-points) and 31 s (bands at 14 k-points) on 4 vCPUs (Intel Xeon).", "r²SCAN+SOC single point with band energies (11 atoms, 45 k-points, with a search for the band edges over many further k-points): 9 s on 16 vCPUs (AMD EPYC).", "Together these used 13 vCPU-minutes."]}}